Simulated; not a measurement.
{"formula": "Sr7Ca3", "space_group": "C2/m", "property": "relaxed structure and formation energy", "method": {"name": "r²SCAN", "program": "dft", "known_error": "On alloys and other crystals with few anions or none in our tests, it missed measured formation enthalpies by 0.05 eV per atom and volumes by 1.5% on average. Its competing phases and elements may have used any of our builds. Put on one zero, their energies agreed within 0.13 meV per atom in nine of ten, but about one magnetic run in fifty ended in another state."}, "notes": ["A learned potential took the relaxation's first steps, and DFT finished it. No distortion of lower symmetry was looked for, except any that an order of spins or orbitals brings, so the crystal may be unstable against one.", "The hull is built from a list of measured and predicted phases of these elements, in the same method. Most of those were relaxed by a learned potential and then loosely by DFT, which in a few left the potential's cell as it was.", "The states at the Fermi level are averaged over about 0.1 eV.", "A label such as Sr1 counts that element's sites, in the structure's order.", "The formation energy is relative to fcc Sr (ferromagnetic in r²SCAN, unlike the real metal; the moments lower that metal by about 8 meV per Sr atom) and fcc Ca."], "caution": "Some of these results are doubtful; see the notes after them.", "values": {"formation_energy_eV_per_atom": 0.001, "energy_above_hull_meV_per_atom": 10, "cohesive_energy_eV_per_atom": 1.88, "band_gap_eV": 0.0, "states_at_fermi_level_per_eV_per_atom": 0.41, "unenhanced_sommerfeld_coefficient_mJ_per_K2_per_mol_of_atoms": 0.96, "density_g_per_cm3": 2.35, "volume_Å3_per_atom": 51.79, "magnetic_order": "none", "dimensions_of_bonding": 3, "is_polar": false, "nearest_neighbours_Å": {"Ca–Ca": 3.93, "Sr–Ca": 4.01, "Sr–Sr": 4.06}, "neighbours": {"Sr1": "10 Sr (4 at 4.07, 4 at 4.09 and 2 at 4.78 Å) and 4 Ca (2 at 4.65 and 2 at 4.70 Å)", "Sr2": "5 Ca at 4.01 to 4.81 Å and 9 Sr at 4.06 to 4.78 Å", "Sr3": "4 Ca (2 at 4.04 and 2 at 4.06 Å) and 9 Sr (4 at 4.06 to 4.07 and 5 at 4.64 to 4.78 Å) [1 more Ca at 4.63 Å]", "Sr4": "4 Ca (2 at 4.09 and 2 at 4.12 Å) and 10 Sr at 4.09 to 4.78 Å", "Ca1": "8 Sr (4 at 4.06 and 4 at 4.09 Å)", "Ca2": "2 Ca at 3.93 Å and 7 Sr at 4.01 to 4.48 Å"}, "lowest_mixture_of_other_formulas": [{"formula": "Sr2Ca", "space_group": "P-3m1", "share_of_atoms": 0.9, "formation_energy_eV_per_atom": -0.01, "structure_is_from": "our own calculations"}, {"formula": "Sr", "share_of_atoms": 0.1}], "energy_above_that_mixture_meV_per_atom": 10}, "structure": {"cell": {"a": 23.766, "b": 4.781, "c": 9.297, "beta": 101.28}, "sites": [["Sr", "2a", 0, 0, 0], ["Sr", "4i", 0.2032, 0, 0.6103], ["Sr", "4i", 0.4001, 0, 0.2007], ["Sr", "4i", 0.3983, 0, 0.6987], ["Ca", "2c", 0, 0, 0.5], ["Ca", "4i", 0.2015, 0, 0.0916]], "relaxed_in": "r²SCAN", "before_relaxation": {"source": "a calculated one from the Alexandria database", "space_group": "C2/m", "cell": {"a": 21.238, "b": 5.849, "c": 8.319, "beta": 101.47}, "sites": [["Sr", "2a", 0, 0, 0], ["Sr", "4i", 0.2005, 0, 0.6034], ["Sr", "4i", 0.398, 0, 0.198], ["Sr", "4i", 0.4003, 0, 0.7003], ["Ca", "2c", 0, 0, 0.5], ["Ca", "4i", 0.202, 0, 0.0982]]}}, "notes_on_the_results": {"notes": ["The crystal's relaxation moved far from the starting structure.", "Another structure of this formula, one from Alexandria in space group C2/m too, with much the same sites, lies 19 meV per atom above the crystal.", "No moments are counted, by the atomic spheres and the net moment, but the run that gives its energy is spin-polarised, which the real crystal may not be. Its spin density's absolute value adds up to 0.44 μB per atom. Other results here may be for a state without spin."]}, "run_times": {"relaxation_and_ground_state": ["The learned potential PET-MAD, first guess at the structure, which DFT may not use (10 atoms): 11 s on 4 vCPUs (AMD EPYC).", "r²SCAN single point, 2 runs (10 atoms): 15 s (72 k-points, light settings) and 44 s (24 k-points, spin-polarised) on 4 vCPUs (AMD EPYC).", "r²SCAN single point, 9 runs (spin-polarised, light settings): from 13 s (20 atoms, 36 k-points) to 28 s (10 atoms, 72 k-points) on 16 vCPUs (AMD EPYC), summing to 3.0 min.", "r²SCAN relaxation, 4 runs (10 atoms): from 23 s (196 k-points, 4 steps) to 4.7 min (196 k-points, spin-polarised, 11 steps) on 16 vCPUs (AMD EPYC), summing to 11 min.", "r²SCAN single point with band energies, 3 runs (10 atoms, bands at 156 k-points): from 20 s (196 k-points) to 2.5 min (196 k-points, spin-polarised) on 16 vCPUs (AMD EPYC), summing to 3.1 min.", "Together these used 4.6 vCPU-hours."]}}